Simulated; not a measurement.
{"reaction": "SiF3(NHEt) → SiF3 + NHEt", "what": "Loss of NHEt from (ethylamino)trifluorosilane as a radical, in the gas", "ligands": {"NHEt": "ethylamido"}, "about": "Each species is calculated as one uncharged molecule in vacuum, in its lowest form found, whatever its form in a real solid, liquid or vapour. Molecules are chosen to fill series, and some have never been made.", "series": ["Loss of X from SiF3X as a radical, in the gas", "Loss of NHEt from Si(NHEt)Z3 as a radical, in the gas"], "method": {"program": "The DFT code, in Gaussian basis sets, with all electrons and scalar relativity (X2C).", "structures": "Shapes, conformers and spins were searched with the learned potential OrbMol-v2. The lowest few of each spin were then relaxed in PBE0-D3(BJ), which also gave the harmonic vibrations. That used x2c-TZVPPall on C and H, and the energies' basis on other atoms.", "energies": "Single points on those structures, each with a search for lower electronic states, in x2c-TZVPPall (quadruple zeta from K on) with added diffuse functions, and with no counterpoise correction. Open shells are unrestricted, and so is a singlet where that lowers it. Each species has the spin that is lowest in ωB97M-V, which is the main method. ωB97M(2) is a double hybrid.", "CCSD(T)": "On restricted Hartree–Fock orbitals, in x2c-TZVPPall, plus MP2's change on going to x2c-QZVPPall with added diffuse functions. Hf to Hg instead have cc-pwCVTZ-PP and cc-pwCVQZ-PP, with core potentials. The valence is correlated, with any shells just under it, and the rest is frozen. It isn't extrapolated to a complete basis.", "thermal_terms": "An ideal gas at 1 bar, of rigid rotors with PBE0-D3(BJ)'s unscaled harmonic vibrations. The entropy of modes under about 100 cm⁻¹ is damped by Grimme's formula. Only one conformer counts, so entropies and free energies of floppy molecules are rough. All the methods share these terms, and the spin–orbit shift.", "charges_and_bond_orders": "Intrinsic charges and spin populations come from the DFT code's own form of intrinsic atomic orbitals, and bond orders are Wiberg–Mayer indices in similar orbitals.", "spin_orbit_coupling": "Only degenerate radicals' first-order lowering is counted, from their PBE0 orbitals, or for a free atom from the DFT code's built-in PBE atom."}, "check_against_measurements": "This reaction counts as unchecked, as the check had too few cases like it. On 36 measured main-group bond enthalpies (nearly all to H, halogens or alkyls, and none of them to Ga or In), ωB97M-V is off by a mean of 10 kJ/mol (3.1%), and passes the marks that were set beforehand.", "check_of_the_search": "Of 139 random reactions that were searched again, with 2.5 times the effort and other random starts, 0 of 263 species and 2 of 32 saddles came out over 4 kJ/mol lower. The largest fall in a barrier was 41 kJ/mol (13%). The reaction enthalpies moved by a mean of 0.1 kJ/mol (0.04%). That leaves out 1 whose repeat hadn't ended.", "products_less_reactants": {"enthalpy_at_298_K_kJ_per_mol": {"ωB97M-V": 473.6, "PBE0-D3(BJ)": 448.5, "r²SCAN-D4": 436.1, "ωB97M(2)": 471.4, "CCSD(T)": 472.4}, "agreement": "The 5 values agree on its sign. They span 38 kJ/mol, or 8% of ωB97M-V's.", "its_parts_kJ_per_mol": {"ωB97M-V electronic energy": 489.3, "spin–orbit shift": 0.0, "PBE0-D3(BJ) zero-point energy": -17.6, "heating to 298 K": 1.9}, "PBE0-D3(BJ)_entropy_at_298_K_J_per_mol_K": 171, "ωB97M-V_Gibbs_energy_at_1_bar_kJ_per_mol": {"298 K": 423, "500 K": 386, "700 K": 350}, "D3(BJ)_dispersion's_part_of_PBE0's_value_kJ_per_mol": 8.7}, "the_broken_bond_in_PBE0-D3(BJ)": {"ligand": "NHEt", "distances_Å": {"Si–N": 1.669}, "bond_order": 0.91, "relaxed_force_constant_N_per_m": 524, "ligand's_intrinsic_charge_e": -0.33, "ligand's_Bader_charge_e": -0.74, "electronic_energy_to_part_the_unrelaxed_fragments_kJ_per_mol": 475, "their_relaxation_afterwards_kJ_per_mol": {"the rest": -1, "the ligand": -11}}, "ceilings_on_the_rate": {"method": "A rough ceiling, as no path was searched: the equilibrium constant, times the rate at which the two products would rejoin if every collision of hard spheres 5 Å across did so, and at most kT/h. A barrier to rejoining, a change of spin or the need to line up makes the real rate lower, perhaps by powers of ten. It's the forward rate alone, in the high-pressure limit, so a small molecule at a reactor's pressure can be far slower, and a surface far faster. The rates aren't checked against measurements, and an error of 10 kJ/mol changes one 8-fold at 300 °C. The methods share their entropies, whose error can be tenfold too, and isn't in the spread.", "200 °C": {"log10_of_the_rate_per_s": {"ωB97M-V": -33.3, "PBE0-D3(BJ)": -30.5, "r²SCAN-D4": -29.2, "ωB97M(2)": -33.1, "CCSD(T)": -33.2}, "spread_across_methods_in_powers_of_ten": 4.1, "in_ωB97M-V": {"set_by": "the products' parting", "ΔH_kJ_per_mol": 473, "log10_of_the_prefactor_of_exp(−ΔH/RT)_per_s": 18.9}}, "300 °C": {"log10_of_the_rate_per_s": {"ωB97M-V": -24.2, "PBE0-D3(BJ)": -21.9, "r²SCAN-D4": -20.7, "ωB97M(2)": -24.0, "CCSD(T)": -24.0}, "spread_across_methods_in_powers_of_ten": 3.4, "in_ωB97M-V": {"set_by": "the products' parting", "ΔH_kJ_per_mol": 472, "log10_of_the_prefactor_of_exp(−ΔH/RT)_per_s": 18.8}}, "400 °C": {"log10_of_the_rate_per_s": {"ωB97M-V": -17.7, "PBE0-D3(BJ)": -15.8, "r²SCAN-D4": -14.8, "ωB97M(2)": -17.6, "CCSD(T)": -17.6}, "spread_across_methods_in_powers_of_ten": 2.9, "in_ωB97M-V": {"set_by": "the products' parting", "ΔH_kJ_per_mol": 471, "log10_of_the_prefactor_of_exp(−ΔH/RT)_per_s": 18.8}}}, "species": [{"species": "SiF3(NHEt)", "name": "(ethylamino)trifluorosilane", "formula": "C2H6F3NSi", "spin": "singlet", "starts_relaxed": {"by the learned potential": 24, "by DFT, until clearly higher": 3}, "in_PBE0-D3(BJ)": {"bonds_to_the_centre": [{"ligand": "F", "count": 3, "distances_Å": {"Si–F": 1.575}, "bond_order": 0.68, "relaxed_force_constant_N_per_m": 582, "ligand's_intrinsic_charge_e": -0.55}, {"ligand": "NHEt", "count": 1, "distances_Å": {"Si–N": 1.669}, "bond_order": 0.91, "relaxed_force_constant_N_per_m": 524, "ligand's_intrinsic_charge_e": -0.33}], "angles_degrees": {"F–Si–F": [104, 107, 110], "F–Si–N": [109, 112, 115]}, "centre's_charge_e": {"intrinsic": 1.99, "Bader": 3.29}, "dipole_moment_D": 3.07, "highest_filled_level_eV": -7.79, "orbital_gap_eV": 7.4, "zero_point_energy_kJ_per_mol": 243.8, "entropy_at_298_K_J_per_mol_K": 388, "strongest_harmonic_infrared_bands_[cm⁻¹,km/mol]": [[955, 192], [978, 142], [998, 141], [1174, 138], [1445, 99]], "atoms_Å": "Si 0.000 0.000 0.000; F -1.511 0.184 -0.404; F 0.092 -1.297 0.898; F 0.850 -0.352 -1.281; C 2.087 1.537 2.665; C 1.903 1.657 1.165; N 0.539 1.401 0.729; H 3.122 1.745 2.946; H 1.447 2.247 3.194; H 1.831 0.533 3.008; H 2.208 2.652 0.826; H 2.561 0.952 0.651; H -0.142 2.063 1.062"}}, {"species": "SiF3", "name": "silicon trifluoride", "formula": "F3Si", "spin": "doublet", "⟨S²⟩_in_ωB97M-V": 0.751, "starts_relaxed": {"by the learned potential": 16, "by DFT, until clearly higher": 3}, "in_PBE0-D3(BJ)": {"bonds_to_the_centre": [{"ligand": "F", "count": 3, "distances_Å": {"Si–F": 1.581}, "bond_order": 0.73, "relaxed_force_constant_N_per_m": 555, "ligand's_intrinsic_charge_e": -0.54}], "angles_degrees": {"F–Si–F": [108]}, "centre's_charge_e": {"intrinsic": 1.63, "Bader": 2.55}, "centre's_intrinsic_spin_population": 0.83, "dipole_moment_D": 1.11, "highest_filled_level_eV": -7.92, "orbital_gap_eV": 4.48, "zero_point_energy_kJ_per_mol": 22.1, "entropy_at_298_K_J_per_mol_K": 283, "strongest_harmonic_infrared_bands_[cm⁻¹,km/mol]": [[282, 20], [399, 58], [826, 75], [954, 371]], "atoms_Å": "Si 0.000 0.000 0.000; F -1.015 0.765 0.940; F -0.079 0.652 -1.438; F 1.459 0.234 0.562"}}, {"species": "NHEt", "name": "ethylaminyl radical", "formula": "C2H6N", "smiles": "CC[NH]", "spin": "doublet", "⟨S²⟩_in_ωB97M-V": 0.754}], "run_times": ["search over shapes, conformers and spins, with the learned potential OrbMol-v2, 3 runs (4 to 13 atoms): 15 to 37 s each on 4 vCPUs (AMD EPYC, Intel Xeon).", "PBE0-D3(BJ) relaxations and vibrations, in the DFT code, 3 runs (4 to 13 atoms): 27 to 139 s each on 4 vCPUs (AMD EPYC).", "single points in four functionals, with PBE0's charges and bond orders, in the DFT code, 3 runs (4 to 13 atoms): 13 to 87 s each on 4 vCPUs (AMD EPYC).", "CCSD(T) in a triple-zeta basis, and MP2 in a quadruple-zeta one, in the DFT code (13 atoms): 88 s on 16 vCPUs (AMD EPYC).", "CCSD(T) in a triple-zeta basis, and MP2 in a quadruple-zeta one, in the DFT code (4 atoms): 16 s on 4 vCPUs (AMD EPYC).", "CCSD(T) in a triple-zeta basis, and MP2 in a quadruple-zeta one, in the DFT code (9 atoms): 43 s on 8 vCPUs (AMD EPYC).", "PBE0-D3(BJ) single points of the two unrelaxed fragments, in the DFT code (4 atoms): 7 s on 4 vCPUs (AMD EPYC)."]}